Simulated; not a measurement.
{"formula": "BaMn(CO3)F2", "space_group": "P6_3/m", "property": "electronic permittivity and Born charges", "method": {"name": "HSE06 perturbation theory, with the ions held, on the structure from r²SCAN+U (U = 1.7 eV on Mn), in its magnetic order and averaged over that order's domains", "program": "dft", "known_error": "In our tests of HSE06 on 15 magnetic insulators, beside four in which it gave no value or didn't finish, the electronic permittivity was typically 6% from the measured one, and no crystal's mean error was much over 10%, except in two compounds of Eu, whose values were 20 and 51% too high."}, "notes": ["The indices and the reflectance, at normal incidence, hold well below the gap and above the vibrations, and the polarisability is by Clausius and Mossotti's relation. A single permittivity is a mean over directions, and the single index and the reflectance follow from the mean electronic permittivity. The principal indices are listed lowest first, and the birefringence is their spread.", "Tensors have x along a and y in the plane of a and b, and a Born tensor is that of the atom at its site's listed position, with a row for each direction of the field.", "The structure's stability wasn't tested in HSE06.", "The remaining notes are on the crystal's structure and ground state.", "In our tests on oxides of divalent Mn or Ni, the gap in r²SCAN with a U was mostly too narrow, by up to 1.8 eV.", "r²SCAN+U can choose the wrong magnetic order, or give one to a crystal that really has none."], "structure": {"cell": {"a": 4.916, "c": 9.856}, "sites": [["Ba", "2b", 0, 0, 0], ["Mn", "2c", "1/3", "2/3", 0.25], ["C", "2d", "2/3", "1/3", 0.25], ["O", "6h", 0.373, 0.128, 0.25], ["F", "4f", "1/3", "2/3", 0.042]], "relaxed_in": "r²SCAN+U (U = 1.7 eV on Mn)", "starting_structure": "a measured one from the Crystallography Open Database"}, "values": {"electronic_permittivity": 2.73, "refractive_index": 1.65, "principal_refractive_indices": [1.585, 1.687, 1.687], "birefringence": 0.102, "reflectance_below_the_gap": 0.061, "electronic_polarisability_Å3_per_formula_unit": 9.02, "electronic_permittivity_tensor": [[2.85, 0, 0], [0, 2.85, 0], [0, 0, 2.51]], "born_charges_e": [{"site": "Ba", "mean": 2.75, "tensor": [[2.77, -0.04, 0], [0.04, 2.77, 0], [0, 0, 2.72]]}, {"site": "Mn", "mean": 2.33, "tensor": [[2.35, 0.1, 0], [-0.1, 2.35, 0], [0, 0, 2.29]]}, {"site": "C", "mean": 2.29, "tensor": [[3.19, -0.14, 0], [0.14, 3.19, 0], [0, 0, 0.51]]}, {"site": "O", "mean": -1.62, "tensor": [[-1.87, -0.48, 0], [-0.56, -2.09, 0], [0, 0, -0.9]]}, {"site": "F", "mean": -1.25, "tensor": [[-1.18, -0.02, 0], [0.02, -1.18, 0], [0, 0, -1.4]]}]}, "ground_state": {"method": "r²SCAN+U", "program": "dft", "energy_above_hull_meV_per_atom": 7, "magnetic_order": "antiferromagnetic"}, "run_times": {"this_property": ["HSE06 single point (32 atoms, 12 k-points, spin-polarised): 23 s on 16 vCPUs (AMD EPYC).", "HSE06 DFPT permittivity and Born charges with their ground state (32 atoms, 12 k-points, spin-polarised): 14 min on 32 vCPUs (AMD EPYC).", "Together these used 7.6 vCPU-hours."]}}